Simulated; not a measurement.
{"formula": "Sr2Ag3AuAl4", "space_group": "P-4m2", "property": "Mössbauer parameters", "of": {"nucleus": "197Au"}, "method": {"name": "r²SCAN", "program": "dft", "known_error": "Those of linear gold(I) were 11 to 38% too small, and those of square-planar gold(III) up to 1.9 mm/s off, most of all where the measured one is near zero."}, "notes": ["Spin–orbit coupling is left out, which can move the gradients at and beside Au. In our tests it moved some heavy elements' by next to nothing, and Bi's in Bi₂Se₃ by over half.", "The line was fitted to shifts from −1.47 to +2.45 mm/s, so one outside that range may be further off."], "structure": {"cell": {"a": 4.48, "c": 10.88}, "sites": [["Sr", "2g", 0, 0.5, 0.2481], ["Ag", "1a", 0, 0, 0], ["Ag", "2g", 0, 0.5, 0.6337], ["Au", "1b", 0.5, 0.5, 0], ["Al", "1c", 0.5, 0.5, 0.5], ["Al", "1d", 0, 0, 0.5], ["Al", "2g", 0, 0.5, 0.8783]], "relaxed_in": "r²SCAN", "starting_structure": "a calculated one from the Alexandria database"}, "values": {"sites": {"Au": {"isomer_shift_mm_per_s": null, "quadrupole_splitting_mm_per_s": 0.31, "Vzz_1e21_V_per_m2": 2.89, "asymmetry": 0, "Vzz_axis": "along c"}}}, "ground_state": {"method": "r²SCAN", "program": "dft", "energy_above_hull_meV_per_atom": 56, "magnetic_order": "none"}, "notes_on_the_results": {"notes": ["The parameters are for atoms at rest. Velocities are for the γ ray of 77.3 keV. The splitting has the sign of eQVzz, for the ground level's tabulated quadrupole moment Q of +547 mb (Stone, IAEA, INDC(NDS)-0833, 2021).", "At Au the isomer shift comes out as +4.67 mm/s.", "At Au, a coarser mesh of k-points changes the quadrupole splitting by 0.03 mm/s.", "By Löwdin's projections in the DFT code, Au's d orbitals hold 9.60 electrons, and dxy + dx²−y² − (dxz + dyz)/2 − dz² is −0.01, with z along the axis of Vzz. These counts move charge from anions to cations, so they compare only between sites with like neighbours, and to about 0.03 electron. A positive imbalance makes Vzz more positive, but uneven p orbitals, which aren't counted, often outweigh it.", "The isomer shift is against a source in Pt, from the density at the nucleus by a straight line that is fitted to the measured shifts of 12 sites. It misses those by nearly a fifth of their range, so the shift isn't given as a value."]}, "run_times": {"this_property": ["r²SCAN single point with electric field gradients (10 atoms, 1,800 k-points): 3.1 min on 4 vCPUs (Intel Xeon).", "r²SCAN single point with electric field gradients on a coarser k-mesh as a check (10 atoms, 784 k-points): 52 s on 4 vCPUs (Intel Xeon).", "r²SCAN single point (10 atoms, 384 k-points): 48 s on 4 vCPUs (Intel Xeon).", "Together these used 19 vCPU-minutes."]}}